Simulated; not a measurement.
{"formula": "MgZn2S3", "space_group": "Imm2", "property": "surface energy and band edges", "of": {"face": "(0 1 0)", "termination": "ZnS, with MgS at 1.98 Å beneath it as cut"}, "method": {"name": "r²SCAN on a slab, with HSE06 for the band edges that are marked so", "program": "dft", "known_error": "In our tests on ten faces, ionisation energies were on average 0.4 eV off in HSE06 and 0.8 in r²SCAN, and up to 1.1 and 1.7 too low (MgO), and seven faces' affinities 0.3 and 0.4 eV off on average, and up to 0.9 and 1.2; the surface energy is untested."}, "notes": ["The cut breaks 9.4 Zn–S (2.34 Å) bonds per nm², for the two new faces together.", "The slab is bare and stoichiometric. A learned potential (PET-OMat) chose its cut and starting positions, from which r²SCAN relaxed it, with its middle held. A reconstruction may have been missed.", "The remaining notes are on the crystal's structure and ground state.", "The gap in r²SCAN is typically 20 to 30% too narrow, by our tests."], "structure": {"cell": {"a": 3.869, "b": 11.63, "c": 5.489}, "sites": [["Mg", "2a", 0, 0, 0], ["Zn", "4d", 0, 0.3315, 0.001], ["S", "2b", 0, 0.5, 0.2335], ["S", "4d", 0, 0.1716, 0.2585]], "relaxed_in": "r²SCAN", "starting_structure": "a calculated one from the Alexandria database", "slab": {"atoms": 24, "thickness_A": 23.3, "surface_cell": {"a": 3.87, "b": 5.49, "gamma": 90.0}}}, "values": {"surface_energy_J_per_m2": 0.54, "ionisation_energy_eV": 6.7, "electron_affinity_eV": 3.6, "ionisation_energy_hse06_eV": 7.13, "electron_affinity_hse06_eV": 3.43, "gap_at_face_eV": 3.1, "tensile_surface_stress_averaged_over_directions_N_per_m": 0.1, "outer_atoms_move_out_from_slab_middle_A": {"Zn": -0.43, "S": 0.1}}, "ground_state": {"method": "r²SCAN", "program": "dft", "energy_above_hull_meV_per_atom": 21, "magnetic_order": "none"}, "run_times": {"this_property": ["The learned potential PET-OMat, first guess at the structure, which DFT may not use (6 atoms): 12 s on 4 vCPUs (AMD EPYC).", "The learned potential PET-OMat, screening and relaxations of candidate slabs, 3 runs (at most 128 atoms): from 23 s (1 face) to 2.4 min (14 faces) on 16 vCPUs (Intel Xeon), summing to 3.2 min.", "r²SCAN relaxation in a fixed cell (18 atoms, 15 k-points, cell with vacuum, 3 steps): 26 s on 4 vCPUs (AMD EPYC).", "r²SCAN relaxation in a fixed cell, 5 runs (cell with vacuum): from 17 s (24 atoms, 15 k-points, 4 steps) to 36 s (54 atoms, 6 k-points, 5 steps) on 16 vCPUs (AMD EPYC), summing to 2.4 min.", "r²SCAN single point, 9 runs: from 9 s (6 atoms, 104 k-points) to 62 s (36 atoms, 8 k-points, cell with vacuum) on 4 vCPUs (AMD EPYC), summing to 4.6 min.", "r²SCAN single point, 4 runs (cell with vacuum): from 23 s (36 atoms, 9 k-points) to 32 s (54 atoms, 9 k-points) on 16 vCPUs (AMD EPYC), summing to 1.9 min.", "r²SCAN single point with band energies, 3 runs (cell with vacuum): from 27 s (24 atoms, 24 k-points, bands at 33 k-points) to 85 s (54 atoms, 9 k-points, bands at 17 k-points) on 16 vCPUs (AMD EPYC), summing to 3.0 min.", "r²SCAN single point with band energies, 2 runs (6 atoms, bands at 1 k-point): 6 s (48 k-points) and 8 s (72 k-points) on 4 vCPUs (AMD EPYC).", "HSE06 single point (6 atoms, 48 k-points): 8 s on 16 vCPUs (AMD EPYC).", "HSE06 single point, 3 runs (cell with vacuum): from 1.8 min (18 atoms, 12 k-points) to 13 min (36 atoms, 6 k-points) on 16 vCPUs (AMD EPYC), summing to 20 min.", "Together these used 8.6 vCPU-hours.", "These runs were for 3 cuts of its faces together."]}}